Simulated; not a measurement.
{"fragment": "CoO(iPr-amd)", "formula": "CoC8H17N2O", "abbreviations": {"iPr-amd": "N,N'-diisopropylacetamidinate, C8H17N2"}, "face": "Co(0001)", "about": "Part of a network of reactions for the thermal atomic layer deposition of Co on itself. The slab was cut from the crystal at rev-vdW-DF2's lattice (a = 2.478, c = 4.003 Å), and is 6.0 Å thick, with its lowest 50% of atoms held. It's a magnet in rev-vdW-DF2, with up to 1.7 μB on an atom, and the learned potentials that proposed its structures take no spin. In rev-vdW-DF2's tests of this slab with Cl, CO and an adatom, a finer k-mesh than the energies' moved an energy of adsorption by up to 0.02 eV (1.2%), a wider cell (where the site was the same) by 0.01 eV (0.7%), and more held layers by 0.02 eV (0.9%), where the percentages are of those energies' mean size. r²SCAN+rVV10 makes the clean slab a stronger magnet than rev-vdW-DF2 does (1.80 μB an atom against 1.67), and can stand apart on it: counted from CH₄ and H₂, it puts a C atom 0.67 eV higher, against at most 0.13 on the pure metals without spin.", "method": "Plane-wave PAW DFT. rev-vdW-DF2 made the structures and vibrations, from starts that learned potentials proposed, and r²SCAN+rVV10, optB88-vdW and RPBE are single points on those structures. optB88-vdW is close kin to rev-vdW-DF2, so their agreement shows little, and RPBE has no dispersion, so it binds large fragments too weakly. A star marks what is adsorbed. Each fragment is alone in its cell on a clean face, where a film that grows is crowded and rough. Energies are electronic, with no zero-point energy unless they say so. The slab is Co100, with its lowest 50 atoms held, in a cell of 1.33 nm² by 25 Å, with a dipole correction. Its k-mesh is 2×2 shifted for structures and 2×2 shifted for energies, which are extrapolated from a Gaussian smearing of 0.2 eV. Each energy had a search for lower electronic states. rev-vdW-DF2's also tested for a magnet, and the other methods have spin only where it found one. Free molecules and solids were relaxed in rev-vdW-DF2 too, in cells and meshes of their own, and each method has one cutoff for them and the slab. Atoms count as bonded within 1.22 times the sum of their covalent radii plus 0.1 Å, and hollows of different stacking aren't told apart. Wavenumbers are with the slab held still, so by the reduced mass the stretch of a bond to one of its atoms is too low, by up to about half where that atom is much the lighter.", "search": "The learned potential PET-MAD relaxed 112 starts, which were made by docking it at random sites. It then tried 96 changes to the lowest. Another learned potential relaxed 144 more starts. DFT relaxed 4 of the proposed structures.", "known_errors": ["Against 9 binding energies of H, O and small molecules on Ru, Rh and Ir, derived from measurements, the mean absolute error was 0.33 eV (29% of the mean size) in rev-vdW-DF2, 0.49 (43%) in r²SCAN+rVV10, 0.33 (29%) in optB88-vdW and 0.29 (25%) in RPBE. In rev-vdW-DF2, all of them were too strong. RPBE's error is mostly that of NH₃ and two alkanes, which it binds too weakly or not at all. In rev-vdW-DF2, 7 differences between them of over 0.2 eV (0.61 on average) were 25% off, and 100% had the right sign. So rev-vdW-DF2 missed our pass mark (0.2 eV and 25%, with differences under 50% off and 85% right in sign). Trends between faces are barely tested. No measured case had a halogen, a precursor or a large ligand, or was on Mo or a compound.", "In all 26 whole reactions that were checked against tabulated enthalpies (of metal halides, carbonyls and RuO₄), all four methods put the way from the gaseous precursor to the film too far uphill, by a mean 1.6 to 1.9 eV a molecule (47% to 57% of the mean size). Their spread doesn't show this error, and how it's shared among the steps is unknown.", "A random 75 early fragments were searched again, about three times as hard and from another seed. In rev-vdW-DF2 that found a state over 0.1 eV lower (3% of a mean formation energy) in 6 of them, by at most 0.8 eV. The larger ones among them had had about 50 to 65 starts on PET-MAD, where later ones have 112."], "first_starts_that_became_something_else_on_PET-MAD": {"CoO(CH3CH(CH3)NC(CH2)NCH(CH3)CH3)* + H*": 2, "CoO(CH3CH(CH3)NC)(CH3C(CH3)N)* + CH* + 3 H*": 1, "CoO(CH3CH(CH3)NCNCH(CH3)CH3)(CH2)* + H*": 1}, "formation_energy_eV": {"reaction": "Co(solid) + 8 CH4(g) + 2 NH3(g) + H2O(g) → CoO(iPr-amd)* + 11.5 H2(g)", "rev-vdW-DF2": 5.71, "r²SCAN+rVV10": 5.96, "optB88-vdW": 5.39, "RPBE": 9.83, "range": "4.44 eV, 66% of their mean size (0.57 eV without RPBE)", "signs": "agree"}, "in_rev-vdW-DF2": {"bonded": "Co to 3 Co; N to 2 Co; O to 3 Co", "bonds_to_the_slab_Å": {"Co1–Co(s)": [2.24, 2.35, 2.63], "N7–Co(s)": [2.02, 2.06], "O29–Co(s)": [1.92, 1.92, 2.06]}, "own_bonds_Å": {"C2–C6": 1.51, "C6–N7": 1.41, "N7–C8": 1.51, "C8–C10": 1.53, "C8–C14": 1.53, "Co1–N18": 1.92, "C6–N18": 1.32, "N18–C19": 1.49, "C19–C21": 1.53, "C19–C25": 1.53, "Co1–O29": 1.89}, "bader_charge_e": -0.95, "bader_charges_e": {"Co1": 0.55, "C2": 0.01, "C6": 0.91, "N7": -1.03, "C8": 0.3, "C10": 0.01, "C14": 0.01, "N18": -1.11, "C19": 0.32, "C21": 0.0, "C25": 0.01, "O29": -1.03}, "work_function_eV": {"clean": 5.22, "with_it": 3.8}, "d_band_centre_of_the_bonded_atoms_when_clean_eV": -1.39, "moment_of_the_cell_μB": {"clean": 165.6, "with_it": 167.25}, "largest_move_of_a_slab_atom_Å": 0.19, "wavenumbers_cm-1": "63 71 76 80 103 115 117 145 152 172 199 212 213 227 234 244 260 267 287 310 321 327 372 391 397 420 449 463 520 530 602 660 758 812 865 875 887 902 917 926 947 993 1009 1084 1089 1103 1111 1132 1149 1197 1212 1292 1321 1338 1340 1347 1358 1363 1367 1403 1416 1418 1424 1426 1433 1439 1442 1445 1451 1474 2622 2897 2906 2920 2924 2925 2932 2977 2985 2987 2989 3004 3005 3008 3012 3013 3059", "poses_and_their_eV_above_it_on_the_structures_mesh": [["Co to 3 Co; N to 2 Co; O to 3 Co", 0.0], ["Co to 3 Co; N to 2 Co; O to 3 Co", 0.05], ["Co to 3 Co; C to 1 Co; N to 2 Co; N to 1 Co; O to 3 Co", 0.54], ["Co to 3 Co; C to 1 Co; N to 1 Co (×2); O to 3 Co", 0.67]], "structure_Å": "Co1 0.00 0.00 1.83; C2 1.69 -3.62 3.44; H3 0.81 -4.27 3.40; H4 1.89 -3.40 4.51; H5 2.54 -4.18 3.03; C6 1.48 -2.35 2.66; N7 2.52 -1.90 1.80; C8 3.66 -1.32 2.60; H9 4.33 -0.83 1.85; C10 3.22 -0.20 3.53; H11 2.63 0.55 2.98; H12 2.61 -0.58 4.37; H13 4.11 0.30 3.95; C14 4.55 -2.34 3.32; H15 4.09 -2.73 4.24; H16 4.80 -3.19 2.65; H17 5.50 -1.85 3.60; N18 0.41 -1.60 2.80; C19 -0.62 -1.98 3.81; H20 -0.10 -2.46 4.66; C21 -1.28 -0.70 4.32; H22 -0.54 0.00 4.74; H23 -2.01 -0.94 5.11; H24 -1.83 -0.19 3.51; C25 -1.66 -2.95 3.26; H26 -2.35 -3.26 4.05; H27 -2.25 -2.46 2.47; H28 -1.21 -3.85 2.82; O29 -0.55 1.74 1.35; Co(s) 1.85 -0.88 0.19; Co(s) 0.71 1.28 -0.02; Co(s) -0.68 -1.02 -0.05; Co(s) 3.03 -3.03 0.16; Co(s) -0.63 3.38 0.11; Co(s) -1.90 1.18 0.10"}, "run_times": ["a search for a fragment's poses with the learned potential PET-MAD (129 atoms): 1,347 s on 16 vCPUs (AMD EPYC).", "relaxations with a learned potential, and not DFT (129 atoms): 48 s on one shared H100.", "rev-vdW-DF2 relaxation of a slab, 5 runs (100 to 129 atoms): 225 to 2,707 s each on 16 vCPUs (AMD EPYC, Intel Xeon).", "rev-vdW-DF2 single point on a slab, with a search for lower electronic states, 3 runs (100 to 129 atoms): 391 to 685 s each on 16 vCPUs (AMD EPYC, Intel Xeon).", "r²SCAN+rVV10 single point on a slab, with a search for lower electronic states, 2 runs (100 to 129 atoms): 836 to 862 s each on 16 vCPUs (Intel Xeon).", "optB88-vdW single point on a slab, with a search for lower electronic states, 2 runs (100 to 129 atoms): 289 to 435 s each on 16 vCPUs (AMD EPYC, Intel Xeon).", "RPBE single point on a slab, with a search for lower electronic states, 2 runs (100 to 129 atoms): 283 to 297 s each on 16 vCPUs (AMD EPYC).", "rev-vdW-DF2 force constants of an adsorbate by finite differences in the DFT code, 5 runs (129 atoms): 1,597 to 6,993 s each on 16 vCPUs (AMD EPYC, Intel Xeon)."]}